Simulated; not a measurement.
{"step": "RuHCl(CO)3* → RuCl(CO)3* + H*", "face": "Ru(0001)", "about": "Part of a network of reactions for the thermal atomic layer deposition of Ru on itself. The slab was cut from the crystal at rev-vdW-DF2's lattice (a = 2.711, c = 4.276 Å), and is 6.4 Å thick, with its lowest 50% of atoms held. In rev-vdW-DF2's tests of this slab with Cl, CO and an adatom, a finer k-mesh than the energies' moved an energy of adsorption by up to 0.01 eV (0.5%), a wider cell (where the site was the same) by 0.01 eV (0.6%), and more held layers by 0.07 eV (3.3%), where the percentages are of those energies' mean size.", "method": "Plane-wave PAW DFT in our DFT code. rev-vdW-DF2 made the structures and vibrations, from starts that learned potentials proposed, and r²SCAN+rVV10, optB88-vdW and RPBE are single points on those structures. optB88-vdW is close kin to rev-vdW-DF2, so their agreement shows little, and RPBE has no dispersion, so it binds large fragments too weakly. A star marks what is adsorbed. Each fragment is alone in its cell on a clean face, where a film that grows is crowded and rough. Energies are electronic, with no zero-point energy unless they say so. The slab is Ru64, with its lowest 32 atoms held, in a cell of 1.02 nm² by 25 Å, with a dipole correction. Its k-mesh is 2×2 shifted for structures and 3×3 shifted for energies, which are extrapolated from a Gaussian smearing of 0.2 eV. Each energy had a search for lower electronic states. rev-vdW-DF2's also tested for a magnet, and the other methods have spin only where it found one. Wavenumbers are with the slab held still, so by the reduced mass the stretch of a bond to one of its atoms is too low, by up to about half where that atom is much the lighter. Reactants and products are each at their lowest found, and apart, from runs that aren't among those timed here. Atoms count as bonded within 1.22 times the sum of their covalent radii plus 0.1 Å, and hollows of different stacking aren't told apart.", "search": "The learned potential PET-MAD began 18 scans and 40 guesses with the bonds half made, and refined the lowest, which it also tried at 24 other places. Another learned potential climbed from 32 copies of the lowest tops. DFT tried 4 of the lowest paths, and a lower one may exist. Moves between sites and conformers are taken to be faster than the step. One calculator jumped between all these structures, which is the likely cause of any warning on its trajectory's energy.", "known_errors": ["Against 15 barriers of small molecules on Ru, Rh, Ir and NiAl, derived from measurements (three are those of functionals that match molecular beams, one of them RPBE), the mean absolute error was 0.41 eV (46% of the mean size) in rev-vdW-DF2, 0.50 (55%) in r²SCAN+rVV10, 0.35 (39%) in optB88-vdW and 0.16 (18%) in RPBE. On average rev-vdW-DF2 put the 7 from the gas 0.56 eV (77%) too low, the 5 splittings on the surface 0.29 eV (31%) too low and the 3 recombinations 0.28 eV (22%) too high. In rev-vdW-DF2, 29 differences between them of over 0.2 eV (0.87 on average) were 58% off, and 86% had the right sign. So rev-vdW-DF2 missed our pass mark (0.2 eV and 25%, with differences under 50% off and 85% right in sign). RPBE met it. Trends between faces are barely tested. No measured case had a halogen, a precursor or a large ligand, or was on Mo or a silicide.", "In all 26 whole reactions that were checked against tabulated enthalpies (of metal halides, carbonyls and RuO₄), all four methods put the way from the gaseous precursor to the film too far uphill, by a mean 1.6 to 1.9 eV a molecule (47% to 57% of the mean size). Their spread doesn't show this error, and how it's shared among the steps is unknown.", "A random 162 steps were searched again on PET-MAD alone, about three times as hard and from another seed. In rev-vdW-DF2 its top was over 0.1 eV lower (about 14% of a typical barrier) in 24, and that much higher in 11. Only 10 of the lower ones were converged saddles that lead to the products, and those were at most 0.5 eV lower.", "As a test of the program alone, VASP made r²SCAN+rVV10 single points on the same structures for 1099 steps of smaller fragments without spin. Its barriers differed from our DFT code's by a mean 0.004 eV (0.6% of their mean size), and by at most 0.03."], "outcome": "The top is a saddle that was converged on DFT's forces, with a negative curvature along its mode. DFT relaxations from its two sides gave the structures before and after it. Those could stop at 0.05 eV/Å, so either may be a shelf and no true minimum.", "top_above_the_reactants_eV": {"rev-vdW-DF2": 0.3, "r²SCAN+rVV10": 0.36, "optB88-vdW": 0.28, "RPBE": 0.06, "range": "0.30 eV, 120% of their mean size (0.08 eV without RPBE)"}, "reaction_energy_eV": {"rev-vdW-DF2": -0.58, "r²SCAN+rVV10": -0.61, "optB88-vdW": -0.58, "RPBE": -0.52, "range": "0.09 eV, 16% of their mean size (0.03 eV without RPBE)", "signs": "agree"}, "rates": {"about": "By transition-state theory, at kT/h over the highest in free energy of the top and the two sides, with no tunnelling, diffusion or count of equivalent paths. Where two fragments meet, a constant is per site, and is to be multiplied by both coverages. The adsorbate's atoms vibrate harmonically on a rigid slab, with imaginary modes and those under 50 cm⁻¹ raised to that, which understates the entropy of what is loosely bound.", "°C": [200, 300, 400], "forward": {"rev-vdW-DF2_zero_point_change_to_the_top_eV": -0.04, "rev-vdW-DF2_prefactor_over_the_top_at_300_°C_per_s": "9.6e+13", "log10_rate_constant_per_s": {"rev-vdW-DF2": [11.2, 11.7, 12.1], "r²SCAN+rVV10": [10.5, 11.2, 11.7], "optB88-vdW": [11.4, 11.9, 12.3], "RPBE": [13.0, 13.1, 13.1], "range": [2.5, 1.9, 1.4], "range_without_RPBE": [0.9, 0.7, 0.6]}}, "backward": {"rev-vdW-DF2_zero_point_change_to_the_top_eV": -0.02, "rev-vdW-DF2_prefactor_over_the_top_at_300_°C_per_s": "1.5e+14", "log10_rate_constant_per_s": {"rev-vdW-DF2": [4.9, 6.5, 7.7], "r²SCAN+rVV10": [4.0, 5.8, 7.1], "optB88-vdW": [5.1, 6.8, 7.9], "RPBE": [7.4, 8.5, 9.3], "range": [3.4, 2.7, 2.2], "range_without_RPBE": [1.1, 1.0, 0.8]}}}, "in_rev-vdW-DF2": {"apart": {"RuHCl(CO)3*": "Ru to 3 Ru; C to 2 Ru; O to 1 Ru; C to 3 Ru; Cl to 1 Ru; H to 1 Ru", "RuCl(CO)3*": "Ru to 3 Ru; C to 1 Ru (×2); C to 3 Ru; Cl to 1 Ru", "H*": "H to 3 Ru"}, "along_the_path": {"before": {"eV_against_the_top_on_the_structures_mesh": -0.08, "parting_Ru1–H9_Å": 1.86, "bonded": "Ru to 3 Ru; C to 2 Ru; O to 1 Ru; Cl to 3 Ru; H to 1 Ru"}, "top": {"eV_against_the_top_on_the_structures_mesh": 0.0, "parting_Ru1–H9_Å": 2.17, "bonded": "Ru to 3 Ru; C to 3 Ru; O to 1 Ru; Cl to 2 Ru; H to 1 Ru"}, "after": {"eV_against_the_top_on_the_structures_mesh": -0.12, "parting_Ru1–H9_Å": 2.97, "bonded": "Ru to 3 Ru; C to 3 Ru; O to 1 Ru; Cl to 2 Ru; H to 3 Ru"}}, "at_the_top": {"bonds_to_the_slab_Å": {"Ru1–Ru(s)": [2.68, 2.73, 2.96], "C2–Ru(s)": [2.15, 2.26, 2.35], "O3–Ru(s)": [2.16], "Cl8–Ru(s)": [2.47, 2.54], "H9–Ru(s)": [1.72]}, "own_bonds_Å": {"Ru1–C2": 1.97, "C2–O3": 1.25, "Ru1–C4": 1.88, "C4–O5": 1.16, "Ru1–C6": 1.91, "C6–O7": 1.15, "Ru1–Cl8": 2.73}, "bader_charge_e": -0.97, "bader_charges_e": {"Ru1": 0.65, "C2": 0.42, "O3": -1.06, "C4": 0.92, "O5": -1.1, "C6": 0.95, "O7": -1.09, "Cl8": -0.45, "H9": -0.2}, "work_function_eV": {"clean": 5.3, "with_it": 5.53}, "d_band_centre_of_the_bonded_atoms_when_clean_eV": -1.46, "largest_move_of_a_slab_atom_Å": 0.1, "wavenumbers_cm-1": "334i 37 44 50 72 79 93 105 135 147 155 211 279 313 388 394 420 441 457 475 496 532 563 1388 1531 1964 2020", "structure_Å": "Ru1 0.00 0.00 2.30; C2 0.36 1.82 1.65; O3 0.40 2.99 2.11; C4 1.57 -0.53 3.19; O5 2.55 -0.79 3.73; C6 -0.80 0.51 3.96; O7 -1.26 0.85 4.96; Cl8 -1.43 -2.32 2.11; H9 -1.93 0.45 1.42; Ru(s) 0.35 -1.25 -0.04; Ru(s) -1.10 1.13 0.07; Ru(s) 1.66 1.08 0.10; Ru(s) 0.30 3.51 0.02; Ru(s) -1.06 -3.57 0.02; Ru(s) -2.42 -1.26 0.03"}}, "notes_on_the_results": {"doubts": ["RuHCl(CO)3* has a ligand that touches its Ru only by another atom than the usual C, which is 2.70 Å away.", "RuCl(CO)3* has a ligand that touches its Ru only by another atom than the usual C, which is 2.65 Å away."]}, "run_times": ["a search for a fragment's poses with the learned potential PET-MAD (73 atoms): 705 s on 16 vCPUs (Intel Xeon).", "a search for a step's saddles with the learned potential PET-MAD (73 atoms): 829 s on 16 vCPUs (Intel Xeon).", "rev-vdW-DF2 search for a saddle and its ends in our DFT code, with the learned potential PET-MAD choosing the steps, 2 runs (73 atoms): 402 to 1,061 s each on 16 vCPUs (AMD EPYC).", "rev-vdW-DF2 relaxation of a slab in our DFT code (64 atoms): 29 s on 16 vCPUs (AMD EPYC).", "rev-vdW-DF2 single point on a slab in our DFT code, with a search for lower electronic states, 3 runs (64 to 73 atoms): 18 to 319 s each on 16 vCPUs (AMD EPYC).", "r²SCAN+rVV10 single point on a slab in our DFT code, with a search for lower electronic states, 2 runs (64 to 73 atoms): 115 to 536 s each on 16 vCPUs (AMD EPYC, Intel Xeon).", "optB88-vdW single point on a slab in our DFT code, with a search for lower electronic states, 2 runs (64 to 73 atoms): 35 to 100 s each on 16 vCPUs (AMD EPYC, Intel Xeon).", "RPBE single point on a slab in our DFT code, with a search for lower electronic states, 2 runs (64 to 73 atoms): 31 to 112 s each on 16 vCPUs (AMD EPYC, Intel Xeon).", "searches for saddles and their ends with a learned potential, and not DFT (73 atoms): 27 s on one shared H100.", "rev-vdW-DF2 force constants of an adsorbate by finite differences in our DFT code, 2 runs (73 atoms): 344 to 1,538 s each on 16 vCPUs (AMD EPYC, Intel Xeon)."]}